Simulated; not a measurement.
{"material": "ZrIrSi", "space_group": "Pnma (62)", "method": "Plane-wave PAW DFT in our DFT code, on a perfect, fully ordered crystal, which may really be disordered, or stable only at another pressure or temperature. The main method, r²SCAN, relaxed it at 0 K within its space group, and searched its primitive cell for a lower electronic or magnetic state. Its Fermi surface is in r²SCAN, PBEsol, LAK (the meta-GGA of Lebeda, Aschebrock and Kümmel), HSE06 and r²SCAN with spin–orbit coupling, all from that structure and any moments, with no further search. Spin–orbit coupling is left out unless it's named. The interpolated bands were cut into sheets at a row of energies, for a thermal mean at 295 K, and Chambers's formula was summed over the electrons' semiclassical orbits on them, without magnetic breakdown. Except in any section on phonons, the scattering isn't calculated. Every state is assumed to have either the same mean free path λ or the same relaxation time, whose size then cancels from the weak-field Hall coefficient.", "definitions": "The Hall tensor R is that of E = (R B) × J, and is negative for electrons. Its mean is a third of its trace. The Hall density is 1/|eR|, from that mean, and counts the carriers only for a single round pocket. ρλ is the resistivity times an equal path, and its mean is that of the mean conductivity. The Hall mobility is the size of the mean R over the mean resistivity, so in an anisotropic metal it mixes directions. It's left out where the anisotropy is extreme, or puts it above the mobility for every choice of axes. The ballistic conductance is per area of the named plane. x lies along a, y in the plane of a and b, and z at right angles to both.", "tests": "Our tests, as shares of a Hall tensor's largest component (or of 0.5e-10 m³/C, if that is more), for assumed scattering: in the main method, finer meshes and sheets moved about 4,000 metals' tensors at 0 K by a median 0.3%, about one in 100 by over 10%, and the worst by 56%. Our own sum over the triangles stands in for the orbits where the usual sheets failed, where ρλ differs over tenfold between directions, or where the tensors at 0 and 295 K lie very far apart. In PBEsol, VASP with BoltzTraP2 repeated 131 cells of up to 8 atoms within a median 2.5% for equal paths and 5% for equal times, though a tenth were over about 20% off, and the worst 73%. The finer settings moved the mean transverse magnetoresistance at 100 T nm by a median 0.3% of itself and up to 20%, where it's over 0.001%. HSE06's k-mesh is twice as coarse as the others', and neither it nor the phonons' meshes were tested.", "lab_check": "Our Hall coefficients missed their lab check, which was fixed beforehand for equal paths. In 15 nonmagnetic compounds at room temperature, two of them silicides and none an aluminide, the main method's differed from the measured ones by a median 59%, with one sign wrong, and 5 of 14 elements' signs were wrong too. For equal times the compounds' differed by 57%, with no sign wrong. With the phonons' own scattering they differed by 39%, with no sign wrong, in the 14 that gave a value. Most of the measurements are of films or were read off figures, and three doubtful ones were left out. Other studies of three of our worst misses, which we looked for only afterwards, differ from those used by up to tenfold and lie nearer to ours, so these figures may overstate our errors up to twofold.", "series": ["Crystals in Pnma with 4 Ir, 4 Si and 4 X in the primitive cell: Hall coefficients", "Crystals in Pnma with 4 Si, 4 Zr and 4 X in the primitive cell: Hall coefficients"], "doubts": ["Some of these results are doubtful; see the notes after them."], "with_the_phonons'_scattering": "Its phonons weren't calculated, so its stability is unchecked too.", "Hall_coefficient_at_295_K_for_assumed_scattering_1e-10_m3_C": {"r²SCAN": {"equal_mean_free_paths": {"field along a": -0.892, "field along b": 1.71, "field along c": -0.669, "mean": 0.051}, "equal_relaxation_times": {"field along a": -0.591, "field along b": 1.63, "field along c": -1.98, "mean": -0.315}}, "PBEsol": {"equal_mean_free_paths": {"field along a": -0.71, "field along b": 1.74, "field along c": -0.843, "mean": 0.063}, "equal_relaxation_times": {"field along a": -0.427, "field along b": 2.17, "field along c": -1.83, "mean": -0.028}}, "LAK": {"equal_mean_free_paths": {"field along a": -0.964, "field along b": 1.6, "field along c": -0.561, "mean": 0.024}, "equal_relaxation_times": {"field along a": -0.698, "field along b": 1.12, "field along c": -2.11, "mean": -0.563}}, "HSE06": {"equal_mean_free_paths": {"field along a": -0.771, "field along b": 1.64, "field along c": -1.64, "mean": -0.257}, "equal_relaxation_times": {"field along a": -0.308, "field along b": 1.21, "field along c": -2.76, "mean": -0.62}}, "r²SCAN with spin–orbit coupling": {"equal_mean_free_paths": {"field along a": -0.594, "field along b": 1.37, "field along c": -2.46, "mean": -0.559}, "equal_relaxation_times": {"field along a": -0.006, "field along b": 0.724, "field along c": -2.44, "mean": -0.574}}}, "its_mean_for_equal_paths": {"sign": "The methods disagree on its sign.", "range_across_methods_1e-10_m3_C": 0.622, "as_percent_of_their_mean_size": 330.0, "equal_times_give_the_opposite_sign_in": ["r²SCAN"]}, "from_that_mean": {"HSE06": {"sign": "as of electrons", "Hall_density_1e22_per_cm3": 24.3, "Hall_density_per_atom": 3.89, "Hall_mobility_for_each_nm_of_path_cm2_V_s": 0.135}, "r²SCAN with spin–orbit coupling": {"sign": "as of electrons", "Hall_density_1e22_per_cm3": 11.2, "Hall_density_per_atom": 1.79, "Hall_mobility_for_each_nm_of_path_cm2_V_s": 0.283}}, "by_band_in_r²SCAN_for_equal_paths": {"about": "The bands near the Fermi level, upwards in energy, but for those with next to no part. Two that a screw axis sticks together on a face of the zone count as one.", "bands": [{"percent_of_the_conductivity": 49.2, "part_of_the_mean_Hall_coefficient_1e-10_m3_C": 3.07}, {"percent_of_the_conductivity": 50.8, "part_of_the_mean_Hall_coefficient_1e-10_m3_C": -3.02}]}, "magnetoresistance": {"about": "The rise of the resistivity in a field, in % and to no finer than 0.001, for equal paths. It depends only on the field times the path. A mean is over fields and currents along x, y and z. These values have no lab check.", "transverse_mean": {"r²SCAN": {"100 T nm": 1.1, "1000 T nm": 34.0}, "PBEsol": {"100 T nm": 1.2, "1000 T nm": 35.0}, "LAK": {"100 T nm": 1.1, "1000 T nm": 34.0}, "HSE06": {"100 T nm": 1.1, "1000 T nm": 32.0}, "r²SCAN with spin–orbit coupling": {"100 T nm": 1.5, "1000 T nm": 45.0}}, "longitudinal_mean": {"r²SCAN": {"100 T nm": 0.77, "1000 T nm": 18.0}, "PBEsol": {"100 T nm": 0.77, "1000 T nm": 18.0}, "LAK": {"100 T nm": 0.76, "1000 T nm": 19.0}, "HSE06": {"100 T nm": 0.75, "1000 T nm": 18.0}, "r²SCAN with spin–orbit coupling": {"100 T nm": 0.55, "1000 T nm": 13.0}}, "in_r²SCAN_at_100_T_nm": {"field along x": {"current along x": 1.2, "current along y": 1.4, "current along z": 1.0}, "field along y": {"current along x": 1.4, "current along y": 0.78, "current along z": 0.6}, "field along z": {"current along x": 1.6, "current along y": 0.91, "current along z": 0.33}}}, "Fermi_surface": {"r²SCAN": {"rho_lambda_1e-16_ohm_m2": {"along a": 25.8, "along b": 17.1, "along c": 15.1, "mean": 18.4}, "mean_speed_1e5_m_s": 3.17, "ballistic_conductance_1e15_S_m2": {"(001)": 0.434, "(100)": 0.337, "(010)": 0.431, "(110)": 0.394, "(101)": 0.407, "(011)": 0.443, "(111)": 0.413}}, "PBEsol": {"rho_lambda_1e-16_ohm_m2": {"along a": 25.2, "along b": 17.4, "along c": 14.7, "mean": 18.1}, "mean_speed_1e5_m_s": 3.02, "ballistic_conductance_1e15_S_m2": {"(001)": 0.445, "(100)": 0.344, "(010)": 0.427, "(110)": 0.393, "(101)": 0.415, "(011)": 0.444, "(111)": 0.414}}, "LAK": {"rho_lambda_1e-16_ohm_m2": {"along a": 26.0, "along b": 17.2, "along c": 15.5, "mean": 18.6}, "mean_speed_1e5_m_s": 3.19, "ballistic_conductance_1e15_S_m2": {"(001)": 0.425, "(100)": 0.334, "(010)": 0.429, "(110)": 0.391, "(101)": 0.402, "(011)": 0.438, "(111)": 0.408}}, "HSE06": {"rho_lambda_1e-16_ohm_m2": {"along a": 27.2, "along b": 18.3, "along c": 15.2, "mean": 19.1}, "mean_speed_1e5_m_s": 3.65, "ballistic_conductance_1e15_S_m2": {"(001)": 0.425, "(100)": 0.321, "(010)": 0.407, "(110)": 0.371, "(101)": 0.395, "(011)": 0.422, "(111)": 0.395}}, "r²SCAN with spin–orbit coupling": {"rho_lambda_1e-16_ohm_m2": {"along a": 27.6, "along b": 18.1, "along c": 16.6, "mean": 19.8}, "mean_speed_1e5_m_s": 3.0, "ballistic_conductance_1e15_S_m2": {"(001)": 0.395, "(100)": 0.309, "(010)": 0.401, "(110)": 0.365, "(101)": 0.378, "(011)": 0.414, "(111)": 0.387}}}, "at_0_K": {"Hall_coefficient_1e-10_m3_C": {"r²SCAN": {"equal_mean_free_paths": {"field along a": -0.989, "field along b": 1.61, "field along c": -1.49, "mean": -0.289}, "equal_relaxation_times": {"field along a": -0.624, "field along b": 1.73, "field along c": -2.39, "mean": -0.428}}}, "largest_change_of_a_component_with_finer_meshes_and_sheets_in_r²SCAN": {"equal_mean_free_paths": {"1e-10_m3_C": 0.003, "percent_of_the_largest_component": 0.2}, "equal_relaxation_times": {"1e-10_m3_C": 0.006, "percent_of_the_largest_component": 0.3}}}, "copper_calculated_likewise": {"Hall_coefficient_at_295_K_1e-10_m3_C": {"with_the_phonons'_scattering": {"r²SCAN": -0.399, "PBEsol": -0.389, "RPBE": -0.477}, "equal_mean_free_paths": {"r²SCAN": -0.357, "PBEsol": -0.358, "LAK": -0.35, "HSE06": -0.375}, "equal_relaxation_times": {"r²SCAN": -0.452, "PBEsol": -0.453, "LAK": -0.444, "HSE06": -0.472}}, "transverse_magnetoresistance_at_100_T_nm_percent": {"r²SCAN": 0.027, "PBEsol": 0.027, "LAK": 0.027, "HSE06": 0.028}}, "structure_in_r²SCAN": {"conventional_cell": {"lengths_A": [6.5655, 3.9632, 7.3963], "angles_deg": [90.0, 90.0, 90.0]}, "primitive_vectors_A": [[6.5655, 0.0, 0.0], [0.0, 3.9632, 0.0], [0.0, 0.0, 7.3963]], "fractional_sites": [["Zr", 0.017, 0.25, 0.1823], ["Zr", 0.483, 0.75, 0.6823], ["Zr", 0.983, 0.75, 0.8177], ["Zr", 0.517, 0.25, 0.3177], ["Ir", 0.1511, 0.25, 0.5659], ["Ir", 0.3489, 0.75, 0.0659], ["Ir", 0.8489, 0.75, 0.4341], ["Ir", 0.6511, 0.25, 0.9341], ["Si", 0.2794, 0.25, 0.8825], ["Si", 0.2206, 0.75, 0.3825], ["Si", 0.7206, 0.75, 0.1175], ["Si", 0.7794, 0.25, 0.6175]]}, "notes_on_the_results": {"doubts": ["In HSE06 the program warned of a possible lower state, with a gap or unpaired spins, though true metals can get that warning too. None was searched for.", "The mean Hall coefficient's sign depends on the scattering: r²SCAN's for equal paths is the opposite of that for equal times, and so may be wrong.", "In r²SCAN its bands' parts of the mean Hall coefficient for equal paths nearly cancel, so unequal scattering could change even its sign."]}, "run_times": ["r²SCAN relaxation of the crystal, with a search for lower electronic states, in our DFT code (12 atoms): 668 s on 32 vCPUs (Intel Xeon).", "r²SCAN Fermi sheets at 295 K, with their orbits in a magnetic field, in our DFT code (12 atoms): 213 s on 16 vCPUs (Intel Xeon).", "r²SCAN Fermi sheets at 0 K, with their orbits in a magnetic field, in our DFT code, 2 runs (12 atoms): 48 to 61 s each on 16 vCPUs (AMD EPYC, Intel Xeon).", "PBEsol Fermi sheets at 295 K, with their orbits in a magnetic field, in our DFT code (12 atoms): 235 s on 16 vCPUs (Intel Xeon).", "LAK Fermi sheets at 295 K, with their orbits in a magnetic field, in our DFT code (12 atoms): 178 s on 16 vCPUs (Intel Xeon).", "HSE06 Fermi sheets at 295 K, with their orbits in a magnetic field, in our DFT code (12 atoms): 163 s on 16 vCPUs (AMD EPYC).", "r²SCAN with spin–orbit coupling Fermi sheets at 295 K, with their orbits in a magnetic field, in our DFT code (12 atoms): 301 s on 16 vCPUs (Intel Xeon)."]}